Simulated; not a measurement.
{"material": "amorphous SiO₂/largely crystalline HfO₂ with an oxide layer of 50% Lu and 50% Nb", "family": "dipole layers between amorphous silica and largely crystalline hafnia", "design": {"dopant": "Nb", "codopant": "Lu", "share": 50}, "added_cations_1e14_per_cm2": {"Lu": 3.63, "Nb": 3.63}, "method": "Learned potentials made this structure. NEP89 quenched the two films, and PET-MAD relaxed them, and then, with every mass set to 25 u, melted the middle of the stack at 5000 K, held it at 3200 K for 4.5 ps, cooled it to 1400 K in 9 ps and then to 100 K, and relaxed it. r²SCAN at 500 eV (PAW, Γ point, dipole correction) then relaxed it for up to 12 steps, towards 0.12 eV/Å. Atoms tagged 0 stayed where the potentials put them, and those tagged 2 moved as one body. The undoped stacks' and crystalline oxides' values were calculated beforehand in the DFT code, with the same PAW files. A threshold shift is the vacuum step of a blank, which is the same stack with a layer of HfO₂, less this stack's.", "check_against_measurements": "This method missed its check: for six elements, differences between mean shifts were 0.32 V off, where 0.25 was allowed and predicting no change gives 0.44. That supports a large change's direction, and not its size. The other quantities are unchecked. No measured shift was compared for Lu. No measured shift was compared for Nb.", "limits": "There is no silicon channel, gate metal or fixed charge, and the layer was put at the interface by hand. The potentials have no explicit long-range electrostatics. PET-MAD's energies favour large dipoles more than r²SCAN's do, so it probably exaggerates differences between layers. The slab's free faces can set its gap. The melt's height is fixed by an assumed volume for each oxide, which the added thickness mostly repeats.", "note": "This is one small glass. Its step scatters from glass to glass by 0.6 to 1.2 V, depending on the layer, so only the mean of many is a prediction. A state's shares are as the DFT code divides it among the atoms, and another division would give other shares.", "zero_of_the_shifts": "The blank only adds HfO₂ to HfO₂, which should shift nothing, yet its vacuum step lies 0.26 ± 0.05 V from that of the stack with no layer, for an unknown cause. So the zero of these shifts is unsure by about that much, and those from the blank were mostly more negative than the measured ones.", "threshold_shift_of_all_cells_V": {"mean": 0.104, "standard_error": 0.074, "cells": 128, "mean_from_the_stack_with_no_layer": 0.369}, "r2SCAN": {"vacuum_step_hafnia_less_silica_eV": -2.131, "slab_gap_eV": 3.099, "highest_filled_state_shares": {"Si": 0.03, "O": 0.92, "Hf": 0.0, "Lu": 0.04, "Nb": 0.0}, "lowest_empty_state_shares": {"Si": 0.01, "O": 0.35, "Hf": 0.05, "Lu": 0.02, "Nb": 0.57}, "threshold_shift_V": 0.759, "largest_force_left_eV_per_angstrom": 0.089, "dopants": {"Lu": {"effective_coordination_number": 4.84, "oxygen_bond_angstrom": 2.206, "share_of_its_oxygens_on_Si": 0.5, "share_of_its_oxygens_on_Hf": 0.5}, "Nb": {"effective_coordination_number": 4.15, "oxygen_bond_angstrom": 1.887, "share_of_its_oxygens_on_Si": 0.18, "share_of_its_oxygens_on_Hf": 0.65}}, "Si_O_Si_bridges": 42, "oxygens_on_one_Si": 12, "O_O_bonds": 0}, "structure_from_the_learned_potentials": {"cell_angstrom": [10.5, 10.5, 29.0], "elements": "Si Si Si O Si O Si O O O O Si Si Si Si O O Si O Si Si O O Si O Si O O Si O O Si O Si O Si Si O Si Si Si O O O O O O O O Si O O O O Si O O O O O O O O O O O O O O O O O O Hf Hf O O O O O O O O O Hf O O O O O O O O Hf O O O Hf O Hf O O Hf O Hf Hf Hf O O O Hf O O Hf Hf O O Hf O O Hf Hf O O O Hf Hf O O Hf Hf O Hf O O O O Hf Hf O O Hf O O O Lu O Nb O Lu O O O O Lu Nb O O Lu O Nb O Nb O O O O O", "tags": "101111000111011101011101101001101000010001110000010101001001000001010111211112112111222122212111221211221122222222112222112121111211212112121221111111111111111111111111", "positions_angstrom": [[3.024, 7.001, 11.034], [4.583, 10.281, 6.001], [5.628, 6.038, 10.86], [10.495, 0.094, 11.913], [7.827, 9.13, 13.223], [8.176, 4.083, 10.011], [7.96, 3.932, 8.386], [3.571, 0.845, 5.243], [2.392, 4.998, 7.505], [2.895, 0.38, 12.259], [5.948, 6.912, 9.544], [8.353, 5.325, 11.067], [2.43, 1.911, 5.76], [3.328, 10.059, 10.9], [4.615, 3.098, 10.377], [2.943, 0.516, 9.631], [4.439, 0.126, 7.604], [1.874, 4.226, 11.564], [9.932, 1.533, 7.259], [5.343, 2.379, 15.377], [9.428, 10.135, 10.833], [4.488, 6.79, 11.764], [4.771, 2.489, 8.781], [10.285, 3.667, 12.457], [5.219, 4.586, 10.331], [3.667, 1.329, 8.405], [3.233, 6.543, 9.5], [2.744, 3.464, 5.331], [8.448, 7.494, 6.557], [7.07, 2.679, 19.588], [4.88, 9.814, 11.091], [3.612, 7.319, 6.288], [9.22, 4.901, 12.379], [7.721, 10.218, 5.819], [0.664, 5.128, 5.639], [2.115, 6.365, 8.336], [6.062, 6.389, 8.026], [4.774, 3.843, 15.397], [2.249, 4.91, 5.88], [8.604, 1.15, 8.113], [9.87, 1.815, 5.655], [3.042, 3.435, 10.818], [10.092, 8.849, 10.062], [8.928, 6.56, 10.225], [9.361, 3.34, 5.318], [0.924, 1.578, 5.19], [7.606, 2.42, 7.928], [9.434, 7.773, 7.835], [8.337, 8.736, 5.517], [9.913, 7.445, 9.321], [4.711, 6.505, 7.166], [5.251, 2.169, 11.484], [7.852, 10.403, 7.432], [8.091, 9.629, 11.702], [9.651, 4.77, 6.061], [9.295, 4.494, 7.634], [0.729, 6.522, 9.121], [6.132, 10.405, 5.474], [3.072, 6.178, 5.231], [9.599, 1.642, 20.178], [4.128, 8.732, 5.701], [7.008, 7.414, 7.251], [8.808, 6.131, 5.727], [6.715, 4.896, 8.016], [2.352, 7.602, 7.297], [9.473, 2.526, 13.292], [8.712, 0.802, 5.076], [2.512, 8.56, 11.134], [2.51, 1.845, 7.387], [8.963, 0.716, 9.657], [6.963, 5.836, 11.741], [6.509, 2.115, 14.167], [8.638, 1.743, 23.851], [3.414, 6.834, 19.665], [8.427, 10.33, 19.828], [3.612, 6.463, 15.116], [7.49, 8.374, 19.208], [8.608, 3.494, 21.896], [1.359, 0.179, 15.175], [4.388, 1.723, 20.247], [0.953, 8.729, 23.924], [4.523, 8.862, 20.155], [7.612, 5.329, 19.183], [1.678, 0.163, 18.053], [4.762, 5.231, 22.381], [8.641, 8.736, 23.86], [8.605, 10.483, 21.904], [2.055, 8.561, 19.53], [5.882, 3.485, 22.084], [3.392, 1.736, 23.863], [8.611, 6.994, 21.895], [4.957, 7.038, 18.377], [0.638, 6.988, 22.095], [3.153, 3.554, 19.794], [4.276, 1.173, 15.105], [9.844, 5.192, 20.342], [3.393, 8.727, 23.851], [7.352, 6.985, 23.477], [4.264, 0.186, 18.093], [10.018, 5.24, 22.382], [9.726, 3.526, 18.298], [2.635, 5.995, 17.62], [7.346, 3.489, 23.477], [3.359, 6.965, 21.903], [8.735, 6.936, 19.799], [3.058, 10.474, 19.762], [10.018, 8.734, 22.394], [3.352, 10.488, 21.906], [3.353, 3.476, 21.897], [3.391, 5.222, 23.857], [10.018, 1.737, 22.389], [0.951, 1.738, 23.919], [0.948, 5.237, 23.915], [7.349, 10.487, 23.485], [5.054, 7.953, 14.76], [9.606, 8.447, 16.399], [0.63, 3.487, 22.098], [2.103, 10.483, 23.494], [6.202, 8.732, 23.908], [0.631, 10.484, 22.111], [5.59, 1.862, 18.528], [5.67, 8.944, 18.307], [6.197, 5.236, 23.906], [1.043, 7.676, 14.07], [8.638, 5.244, 23.848], [0.854, 5.137, 18.168], [3.048, 10.252, 16.016], [4.736, 8.866, 16.446], [1.854, 1.692, 20.099], [2.101, 6.979, 23.488], [0.534, 8.828, 18.212], [9.634, 10.469, 18.137], [4.761, 1.736, 22.387], [9.825, 8.81, 20.219], [6.199, 1.742, 23.91], [6.616, 0.181, 19.205], [6.385, 6.681, 15.696], [4.769, 8.731, 22.384], [0.509, 1.764, 18.637], [5.877, 10.486, 22.1], [10.258, 6.921, 18.466], [2.102, 3.483, 23.486], [5.884, 6.981, 22.086], [4.432, 5.187, 20.329], [4.473, 3.545, 18.26], [5.017, 0.565, 12.789], [0.403, 5.749, 16.123], [1.781, 6.925, 15.516], [2.046, 5.856, 11.643], [1.369, 9.777, 13.277], [1.281, 3.924, 13.114], [6.3, 2.08, 16.669], [7.154, 9.691, 16.8], [1.741, 3.288, 18.129], [4.682, 5.38, 16.82], [8.293, 2.586, 14.768], [8.386, 7.702, 13.686], [6.217, 9.223, 13.586], [8.516, 6.518, 15.336], [9.103, 1.591, 16.128], [8.755, 10.095, 16.17], [1.867, 8.428, 16.697], [8.514, 3.783, 19.74], [1.947, 5.271, 19.886], [8.314, 4.306, 15.249], [0.435, 3.651, 10.94], [3.418, 9.151, 14.33], [8.497, 10.25, 14.282]]}, "structure_after_r2SCAN": {"cell_angstrom": [10.5, 10.5, 29.0], "elements": "Si Si Si O Si O Si O O O O Si Si Si Si O O Si O Si Si O O Si O Si O O Si O O Si O Si O Si Si O Si Si Si O O O O O O O O Si O O O O Si O O O O O O O O O O O O O O O O O O Hf Hf O O O O O O O O O Hf O O O O O O O O Hf O O O Hf O Hf O O Hf O Hf Hf Hf O O O Hf O O Hf Hf O O Hf O O Hf Hf O O O Hf Hf O O Hf Hf O Hf O O O O Hf Hf O O Hf O O O Lu O Nb O Lu O O O O Lu Nb O O Lu O Nb O Nb O O O O O", "tags": "101111000111011101011101101001101000010001110000010101001001000001010111211112112111222122212111221211221122222222112222112121111211212112121221111111111111111111111111", "positions_angstrom": [[3.08, 6.979, 11.011], [4.583, 10.281, 6.001], [5.679, 6.024, 10.858], [10.625, 0.114, 11.796], [7.998, 9.075, 12.957], [8.212, 4.125, 10.015], [7.96, 3.932, 8.386], [3.571, 0.845, 5.243], [2.392, 4.998, 7.505], [3.063, 0.307, 12.158], [5.984, 6.905, 9.552], [8.408, 5.362, 11.064], [2.43, 1.911, 5.76], [3.385, 10.007, 10.769], [4.656, 3.085, 10.354], [2.9, 0.5, 9.581], [4.439, 0.126, 7.604], [1.931, 4.197, 11.521], [9.932, 1.533, 7.259], [5.573, 2.154, 15.002], [9.568, 10.167, 10.708], [4.554, 6.812, 11.771], [4.771, 2.489, 8.781], [10.334, 3.642, 12.363], [5.229, 4.587, 10.354], [3.667, 1.329, 8.405], [3.265, 6.524, 9.481], [2.744, 3.464, 5.331], [8.448, 7.494, 6.557], [7.279, 2.472, 19.154], [4.937, 9.715, 10.821], [3.612, 7.319, 6.288], [9.287, 4.926, 12.4], [7.721, 10.218, 5.819], [0.664, 5.128, 5.639], [2.115, 6.365, 8.336], [6.062, 6.389, 8.026], [5.002, 3.614, 14.986], [2.249, 4.91, 5.88], [8.604, 1.15, 8.113], [9.87, 1.815, 5.655], [3.09, 3.366, 10.825], [10.246, 8.887, 9.953], [8.971, 6.63, 10.272], [9.361, 3.34, 5.318], [0.924, 1.578, 5.19], [7.606, 2.42, 7.928], [9.434, 7.773, 7.835], [8.337, 8.736, 5.517], [9.954, 7.461, 9.303], [4.711, 6.505, 7.166], [5.364, 2.128, 11.377], [7.852, 10.403, 7.432], [8.196, 9.635, 11.465], [9.651, 4.77, 6.061], [9.295, 4.494, 7.634], [0.739, 6.494, 9.129], [6.132, 10.405, 5.474], [3.072, 6.178, 5.231], [9.806, 1.406, 19.741], [4.128, 8.732, 5.701], [7.008, 7.414, 7.251], [8.808, 6.131, 5.727], [6.715, 4.896, 8.016], [2.352, 7.602, 7.297], [9.535, 2.42, 13.041], [8.712, 0.802, 5.076], [2.546, 8.528, 11.068], [2.51, 1.845, 7.387], [9.048, 0.778, 9.623], [7.004, 5.828, 11.759], [6.701, 1.864, 13.794], [8.826, 1.492, 23.422], [3.633, 6.573, 19.228], [8.65, 10.071, 19.412], [3.817, 6.202, 14.7], [7.717, 8.13, 18.815], [8.796, 3.242, 21.468], [1.559, -0.014, 14.981], [4.612, 1.474, 19.814], [1.142, 8.478, 23.496], [4.75, 8.624, 19.737], [7.88, 5.084, 18.681], [1.926, -0.115, 17.702], [4.951, 4.98, 21.952], [8.83, 8.484, 23.432], [8.793, 10.231, 21.476], [2.295, 8.291, 19.149], [6.07, 3.233, 21.656], [3.58, 1.484, 23.434], [8.799, 6.742, 21.467], [5.207, 6.778, 17.98], [0.826, 6.736, 21.667], [3.363, 3.3, 19.346], [4.508, 0.937, 14.826], [10.037, 4.943, 19.938], [3.582, 8.475, 23.422], [7.54, 6.733, 23.048], [4.5, -0.066, 17.672], [10.206, 4.988, 21.954], [9.984, 3.293, 17.881], [2.886, 5.742, 17.188], [7.535, 3.237, 23.048], [3.547, 6.713, 21.474], [8.964, 6.674, 19.362], [3.289, 10.225, 19.348], [10.206, 8.483, 21.965], [3.541, 10.237, 21.478], [3.542, 3.224, 21.468], [3.58, 4.971, 23.428], [10.207, 1.485, 21.96], [1.14, 1.486, 23.491], [1.137, 4.986, 23.486], [7.538, 10.235, 23.056], [5.234, 7.706, 14.31], [9.881, 8.212, 16.012], [0.818, 3.235, 21.67], [2.291, 10.231, 23.066], [6.391, 8.481, 23.48], [0.82, 10.233, 21.682], [5.825, 1.618, 18.111], [5.912, 8.683, 17.897], [6.385, 4.984, 23.478], [1.196, 7.503, 13.726], [8.827, 4.992, 23.419], [1.1, 4.874, 17.686], [3.292, 9.99, 15.72], [4.986, 8.579, 16.048], [2.066, 1.463, 19.675], [2.29, 6.727, 23.059], [0.776, 8.551, 17.834], [9.892, 10.189, 17.767], [4.95, 1.485, 21.958], [10.045, 8.539, 19.811], [6.388, 1.49, 23.481], [6.842, -0.047, 18.812], [6.614, 6.443, 15.207], [4.958, 8.479, 21.956], [0.735, 1.515, 18.197], [6.066, 10.234, 21.672], [10.502, 6.645, 18.059], [2.29, 3.231, 23.057], [6.072, 6.73, 21.658], [4.638, 4.926, 19.899], [4.701, 3.284, 17.822], [5.224, 0.425, 12.541], [0.643, 5.512, 15.694], [2.01, 6.713, 15.104], [2.153, 5.811, 11.637], [1.501, 9.653, 13.061], [1.319, 3.871, 13.052], [6.616, 1.895, 16.253], [7.412, 9.44, 16.459], [1.983, 3.025, 17.682], [4.924, 5.162, 16.385], [8.44, 2.294, 14.582], [8.637, 7.669, 13.342], [6.396, 9.082, 13.299], [8.742, 6.234, 14.802], [9.402, 1.343, 15.895], [9.023, 9.854, 15.842], [2.13, 8.154, 16.35], [8.751, 3.536, 19.301], [2.155, 5.016, 19.433], [8.462, 4.017, 15.052], [0.48, 3.719, 10.853], [3.569, 8.894, 14.021], [8.665, 10.209, 13.992]]}, "run_times": ["melt and quench of 2 cells with the learned potential PET-MAD, 64 runs (168 atoms): 2,389 to 7,216 s each on 4 vCPUs (AMD EPYC, Intel Xeon).", "r²SCAN relaxation, 128 runs (168 atoms): 129 to 948 s each on 16 vCPUs (AMD EPYC, Intel Xeon).", "HSE06 single point, 4 runs (168 atoms): 418 to 875 s each on 16 vCPUs (AMD EPYC, Intel Xeon)."]}